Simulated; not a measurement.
{"formula": "MnS", "space_group": "F-43m", "property": "the optical frequencies, with the atoms that move in each", "method": {"name": "lattice dynamics at Γ, starting from the crystal as relaxed in RPBE", "program": "our DFT code", "run_in": "RPBE", "as_run": ["Our DFT code calculated the vibrations at Γ by perturbation theory in RPBE, for the relaxed crystal, in its magnetic order and averaged over that order's domains."], "in_general": "The harmonic frequencies at the zone centre of the primitive cell are calculated in the ground state's own method and magnetic order, for a metal or an insulator. They leave out the longitudinal shift, anharmonicity and the rest of the zone, so they can't show that a crystal is stable. Against 15 or more crystals' measurements, r²SCAN's and HSE06's highest frequency was typically 2 or 3% off, more if soft. Our DFT code gives the force constants, or VASP the forces on displaced atoms, from which our own scripts take them. The scripts impose the crystal's symmetry and the acoustic sum rule, and find the modes."}, "notes": ["Our DFT code calculated the vibrations at Γ by perturbation theory in RPBE, for the relaxed crystal, in its magnetic order and averaged over that order's domains."], "structure": {"cell": {"a": 5.578}, "sites": [["Mn", "4a", 0, 0, 0], ["S", "4c", 0.25, 0.25, 0.25]], "relaxed_in": "RPBE", "starting_structure": "a measured one from the Crystallography Open Database"}, "values": {"lowest_optical_vibration_at_Γ_in_cm⁻¹": 264, "highest_vibration_at_Γ_without_the_longitudinal_shift_in_cm⁻¹": 264}, "notes_on_the_results": {"notes": ["Optical vibrations at Γ in cm⁻¹: 264 (×3). Its kinetic energy is 63% S and 37% Mn. In a polar crystal these are the transverse frequencies.", "Each element's frequency in cm⁻¹, if one of its atoms moved in every primitive cell, all in step, with the other atoms held, as a root mean square over sites and directions: Mn 160 and S 210. That leaves out the forces between an atom and its own copies, the nearest 3.9 Å away, so an atom that moved alone could be far faster. The root mean square of all the frequencies at Γ, with the three acoustic ones as zero, is 187 cm⁻¹."]}, "run_times": {"this_calculation": ["Our DFT code, RPBE DFPT Γ-point phonons with their ground state (8 atoms, 5×5×5 k-mesh, spin-polarised): 66 s on 16 vCPUs (Intel Xeon)."]}}